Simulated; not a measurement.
{"formula": "Zn5Te4S", "space_group": "Imm2", "property": "point defect", "of": {"defect": "interstitial Te"}, "method": {"name": "r²SCAN+rVV10 supercell at one k-point, searched from several starting structures in PBEsol, corrected for its size, and set against HSE06's band edges", "program": "VASP 6.6.1, with our DFT code for the band edges and the permittivity, and pydefect 0.10.1 for the correction"}, "notes": ["Charges from +2 to −2 were calculated, in a supercell of 50 atoms whose images lie 10.3 Å apart. There, at one mean-value k-point, away from Γ, VASP relaxed 23 defect structures with PBEsol, and then, with r²SCAN+rVV10, the best at each charge that the defect held. A relaxation stops, often at its first step in the second functional, once it is predicted to gain under 4 meV more in the first or 8 meV in the second, and that gain is counted. One that runs out of steps may have up to 50 meV left. The size correction (after Kumagai and Oba) uses a static permittivity of 10.1 to 10.5 by axis.", "The remaining notes are on the crystal's structure and ground state.", "The gap in r²SCAN+rVV10 is typically 20 to 30% too narrow, by our tests.", "With spin–orbit coupling a gap in r²SCAN+rVV10 is usually too narrow, so it needn't be nearer the real one than the gap without."], "caution": "Some of these results are doubtful; see the notes after them.", "values": {"host_band_gap_eV": 1.97, "stable_charges": [1, 0, -2], "transition_levels": [{"charges": "+1/0", "above_valence_band_eV": 0.06, "below_conduction_band_eV": 1.9}, {"charges": "0/-2", "above_valence_band_eV": 1.89, "below_conduction_band_eV": 0.08}], "formation_energy_with_fermi_level_at_valence_band_top_eV": {"+2": 2.31, "+1": 2.09, "0": 2.16, "-2": 5.94}, "formation_energy_with_fermi_level_in_mid_gap_eV": 2.16, "growth_for_these_energies": {"favours_the_defect": "most", "chemical_potentials_from_elements_at_0_K_eV": {"Te": 0.0}, "in_equilibrium_with": ["the phases into which the crystal would decompose, in its place", "elemental Te"]}, "opposite_growth": {"chemical_potentials_from_elements_at_0_K_eV": {"Te": -1.07}, "in_equilibrium_with": ["the phases into which the crystal would decompose, in its place", "elemental Zn", "solid ZnTe from the Materials Project"], "adds_to_formation_energy_eV": 1.07}, "unpaired_electrons": {"+1": 1, "0": 0, "-2": 0}}, "structure": {"cell": {"a": 4.204, "b": 21.059, "c": 5.909}, "sites": [["Zn", "2a", 0, 0, 0], ["Zn", "4d", 0, 0.2007, 0.0522], ["Zn", "4d", 0, 0.4113, 0.0535], ["Te", "4d", 0, 0.0953, 0.2894], ["Te", "4d", 0, 0.3048, 0.2916], ["S", "2b", 0, 0.5, 0.2928]], "relaxed_in": "r²SCAN+rVV10", "starting_structure": "a calculated one, made by putting other elements into a structure from the Materials Project or the Crystallography Open Database and relaxing it with the learned potential PET-OMat"}, "ground_state": {"method": "r²SCAN+rVV10", "program": "our DFT code", "energy_above_hull_meV_per_atom": 30, "magnetic_order": "none"}, "notes_on_the_results": {"notes": ["Aligned by the mean electrostatic potential, HSE06's valence-band top lies 0.25 eV below r²SCAN+rVV10's, and its conduction-band bottom 0.25 eV above r²SCAN+rVV10's, whose gap is 1.46 eV with the supercell's settings. These values leave out spin–orbit coupling, which narrows the ground state's gap by 0.16 eV. Unless it is said below, a deep level stays put while those edges move, so its depth changes by that edge's shift.", "The level (0/−2) takes more than one electron at once (negative U), and there the charge −1 lies 0.31 eV higher with its hole self-trapped (and its self-interaction taken out).", "At a charge of −2, it has 4 Zn at 2.50 to 2.89 Å, and one S atom has moved 1.0 Å away from it. At a charge of 0, it has 1 S at 2.36 Å and 2 Zn at 2.57 Å, and one S atom has moved 1.3 Å away from it. At a charge of +1, with one unpaired electron and 43% of the atoms' spin on one Te, it has 2 Zn at 2.52 to 2.94 Å, 1 S at 2.52 Å and 1 Te at 2.90 Å, and one S atom has moved 1.0 Å away from it.", "At a charge of +2 it or the atoms near it can rearrange, but the best such structure that was found misses being stable by 0.22 eV where it comes nearest: it has 1 S at 2.46 Å, 1 Zn at 2.58 Å and 1 Te at 2.80 Å, and one Zn atom has moved 1.4 Å away from it.", "These energies put the crystal 30 meV per atom above its competing phases of other formulas, which is within the functional's error, so it is taken as level with them, which narrows the chemical potentials' range or fixes them.", "The following capture's numbers are only for information, and aren't settled, since one of its two states is never stable. At a charge of −1 the defect can capture an electron from the conduction-band bottom, which frees 0.39 eV. The atoms then move, by 11.3 amu^½ Å in mass-weighted distance, and give 0.57 eV to phonons, which is more than that, so it gives off no light. Of that relaxation, 0.08 eV is the correction for the cell's size, mostly for the ions' polarisation beyond it. The motion and its forces are only those within the cell. By the forces that set off that motion, the phonons' mean energy is 15 meV, and so the Huang–Rhys factor is 38. The two states' parabolas cross 0.01 eV up, which is the classical barrier to capture without light. Any error in HSE06's gap passes into these energies. This capture is at the level (−1/−2), 1.58 eV above the valence-band top and 0.39 eV below the conduction-band bottom. That isn't among the levels above, since the state at a charge of −1 misses being stable by 0.31 eV where it comes nearest. In that state the hole traps itself. It is shared by two Te, which close from 3.33 to 3.02 Å and hold 34% and 18% of its orbital.", "That near the conduction-band bottom, and at so high a charge, (0/−2) may not lie in the gap at all, given the error of the correction for the cell's size.", "With the Fermi level at the valence-band top, the formation energy is 4.36 eV at a charge of −1. By these runs that charge is never stable.", "The level (+1/0) lies inside r²SCAN's own valence band, and would leave the gap if it moved with that edge to HSE06's. The level (0/−2) lies inside r²SCAN's own conduction band, and would leave the gap if it moved with that edge to HSE06's. The level (+1/0) lies so near the valence-band top that the charge +1 may not be stable. Each charge's spin was chosen at a k-point that splits degenerate levels, and in PBEsol unless another came close there, so a higher one may be the true one. Only its likeliest places were calculated, so a lower one may have been missed. Only the nearest neighbours are listed, so longer bonds may be left out."], "on_the_method": {"known_error": "This sort of defect wasn't checked systematically, but donors' levels deeper than 0.1 eV were 0.4 eV from measured ones on average, and anion vacancies' 0.6 eV; formation energies were 0.5 eV off for Schottky and Frenkel pairs, nearly all in halides, and a like calculation of neutral oxygen vacancies was 0.8 eV off."}}, "run_times": {"this_property": ["Our DFT code, r²SCAN single point, 2 runs (10 atoms): 11 s (40 k-points) and 23 s (200 k-points) on 4 vCPUs (AMD EPYC).", "Our DFT code, r²SCAN single point with band energies, 3 runs (10 atoms): from 10 s (40 k-points, bands at 8 k-points) to 23 s (40 k-points, bands at 60 k-points) on 4 vCPUs, summing to 46 s.", "Our DFT code, HSE06 single point with band energies (10 atoms, 48 k-points, bands at 1 k-point): 91 s on 16 vCPUs (AMD EPYC).", "Our DFT code, r²SCAN DFPT Γ-point phonons, permittivity and Born charges with their ground state (10 atoms, 64 k-points, 432-point k-mesh for the density and further k-points of its own for the field's response): 7.2 min on 4 vCPUs (Intel Xeon Platinum 8488C).", "pydefect, finite-size charge corrections, 26 runs: 2 to 5 s each on 4 vCPUs, summing to 63 s.", "Its runs, timed or not, include those on the perfect crystal, and any on an element, but not those behind its hull of competing phases."]}}